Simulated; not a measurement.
{"formula": "Rh2S2BrCl", "space_group": "Cm", "property": "refractive index and optical absorption", "method": {"name": "r²SCAN+rVV10 by independent particles, moved to HSE06's gap, without excitons, local fields, phonons or spin–orbit coupling", "program": "dft"}, "notes": ["The onsets share the error of HSE06's gap. In our tests on 13 compounds of Ru, Rh or Os without moments, to which it gave under 2.3 eV, HSE06's gap was always wider than the measured one, by 0.35 eV on average.", "Coordinates of k are in the reciprocal axes of the conventional cell."], "caution": "Some of these results are doubtful; see the notes after them.", "values": {"refractive_index_at_long_wavelengths": 2.92, "electronic_permittivity": 8.51, "refractive_index_at_589_nm": 3.41, "refractive_index_at_589_nm_by_polarisation": {"nearly perpendicular to the bc plane": 2.98, "at 5° from c": 3.55, "along b": 3.65}, "birefringence_at_long_wavelengths": 0.542, "birefringence_at_589_nm": 0.669, "abbe_number": null, "onset_of_direct_absorption_at_1_per_μm_eV": 2.2, "onset_above_band_gap_eV": 0.29, "onset_of_direct_absorption_at_10_per_μm_eV": 2.64, "direct_absorption_at_589_nm_per_μm": 0.56, "efficiency_of_an_ideal_solar_cell_0.5_μm_thick_by_direct_absorption_percent": 17.9}, "structure": {"cell": {"a": 12.826, "b": 3.413, "c": 6.298, "beta": 117.64}, "sites": [["Rh", "2a", 0, 0, 0], ["Rh", "2a", 0.4948, 0, 0.4653], ["S", "2a", 0.5999, 0, 0.2554], ["S", "2a", 0.8924, 0, 0.2093], ["Br", "2a", 0.1316, 0, 0.7887], ["Cl", "2a", 0.3775, 0, 0.69]], "relaxed_in": "r²SCAN+rVV10", "starting_structure": "a calculated one from the Open Quantum Materials Database"}, "ground_state": {"method": "r²SCAN+rVV10", "program": "dft", "energy_above_hull_meV_per_atom": 27, "magnetic_order": "none"}, "notes_on_the_results": {"notes": ["The shift to HSE06's gap, of 0.95 eV, is probably set by d or f levels. It would then be false for the other transitions, and this spectrum far from the real one.", "Every transition is moved up by 0.95 eV, which makes the least direct gap 1.91 eV, as in HSE06. That is also its band gap.", "The transition across r²SCAN+rVV10's least direct gap, at the zone-boundary point k = (1, 0, −0.5), is weak: its Kane energy 2|p|²/m is 0.03 eV, as a mean over polarisations. The first transition at that point whose mean Kane energy is 1 eV or more lies 1.01 eV higher.", "Some polarisation reaches 1 per μm at 2.07 eV, and at 2.27 eV all of them do, a spread of 0.20 eV. The first polarisation lies at 8° from a and the last along b, 90° apart.", "Up to 9 eV, the mean ε₂, smoothed by 0.1 eV, has peaks of 12 at 3.4 eV, 7.1 at 6.1 eV and 4.8 at 8.6 eV.", "Light of 589 nm lies above the direct gap, so the index there is the real part of a complex one, which we haven't tested and which can change fast with the wavelength. The mean index rises by 0.5548 from 656 to 486 nm, for an Abbe number of 4.3, which doesn't count, since the crystal absorbs at or near those wavelengths.", "Sunlight (AM1.5G) offers 16.8 mA/cm² above the band gap of 1.91 eV, of which a film 500 nm thick on a mirror, with no reflection at its front, absorbs 12.2. With only the radiative loss of a perfect absorber with that gap, a film's efficiency would be 17.9%. That is as uncertain as the absorption near the edge.", "The shift exceeds the gap that it corrects, so the strength of the absorption near the edge is uncertain. Local fields would lower the index and the absorption most for light polarised perpendicular to its layers. In our tests on four layered semiconductors, that index less the one within the layers was 0.2 to 0.6 too high, so a large birefringence may be half the real one, and a small one many times too small or of the wrong sign.", "The remaining notes are on the crystal's structure and ground state.", "In our tests on compounds of Rh, Ir, Pd, Pt or Au with oxygen or a halogen, so narrow a gap in r²SCAN+rVV10 was typically 45 to 65% narrower than HSE06's, which may itself be too wide."], "on_the_method": {"known_error": "In our test on pyrite, in which so large a shift was set by d levels, this method put the edge of absorption over 1 eV too high."}}, "run_times": {"this_property": ["HSE06 single point with band energies (6 atoms, 135 k-points, bands at 8 k-points): 21 s on 16 vCPUs (Intel Xeon).", "r²SCAN+rVV10 single point with independent-particle optics (6 atoms, 135 k-points, 65 bands, k·p interpolation between the k-points): 29 s on 4 vCPUs (Intel Xeon).", "r²SCAN+rVV10 single point with independent-particle optics (6 atoms, 135 k-points, 1 k-point for the optics, 20 empty bands): 27 s on 4 vCPUs (Intel Xeon).", "Together these used 9.3 vCPU-minutes."]}}